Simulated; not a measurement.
{"formula": "BaRu(BO3)2", "space_group": "R-3", "property": "Mössbauer parameters", "of": {"nucleus": "99Ru"}, "method": {"name": "r²SCAN", "program": "dft", "known_error": "In our tests its isomer shifts missed 11 measured ones by 0.06 mm/s on average, of a range of 1.9."}, "notes": ["The parameters are for atoms at rest. Velocities are for the γ ray of 89.4 keV. The coupling is eQVzz, for the excited level's tabulated quadrupole moment Q of +231 mb (Stone, IAEA, INDC(NDS)-0833, 2021).", "The hyperfine field rests on the calculated magnetic order, leaves out its orbital and dipolar parts, which can be as large, and isn't given as a value. In our tests on two oxides, with parallel spins, it was 0.9 and 2.9 times the measured one.", "The isomer shift is against Ru metal, from the density at the nucleus by a straight line that is fitted to the measured shifts of 11 sites. Four of those are complex ions, which we calculated in salts of our own choice. We haven't compared this nucleus's calculated couplings with measured ones.", "The gradients are those of the magnetic state, whose order, uneven filling of the orbitals or slight distortion can give a site a gradient or an asymmetry that the structure's symmetry forbids.", "The gradient at Ru depends on how its open d shell is filled, which spin–orbit coupling, left out here, can change. In our tests on four salts of Fe with nearly degenerate d orbitals, the splittings were mostly 1.6 to 3 times too large.", "The remaining notes are on the crystal's structure and ground state.", "r²SCAN can choose the wrong magnetic order, or give one to a crystal that really has none."], "caution": "The crystal's structure or ground state is in some doubt; see the notes after the results.", "values": {"sites": {"Ru": {"isomer_shift_mm_per_s": -0.3, "quadrupole_coupling_mm_per_s": -1.63, "Vzz_1e21_V_per_m2": -21.0, "asymmetry": 0, "Vzz_axis": "along c", "contact_hyperfine_field_T": null}}}, "structure": {"cell": {"a": 5.014, "c": 17.075}, "sites": [["Ba", "3a", 0, 0, 0], ["Ru", "3b", 0, 0, 0.5], ["B", "6c", 0, 0, 0.2288], ["O", "18f", 0.0296, 0.4406, 0.9009]], "relaxed_in": "r²SCAN", "starting_structure": "a calculated one from the Alexandria database"}, "ground_state": {"method": "r²SCAN", "program": "dft", "energy_above_hull_meV_per_atom": 71, "magnetic_order": "antiferromagnetic", "kind_of_order_is_decided_in_this_method": false}, "notes_on_the_results": {"notes": ["At Ru the calculation gives a contact hyperfine field of size 37.4 T.", "By Löwdin's projections, Ru's d orbitals hold 6.10 electrons, and dxy + dx²−y² − (dxz + dyz)/2 − dz² is −0.55, with z along the axis of Vzz. These counts move charge from anions to cations, so they compare only between sites with like neighbours, and to about 0.03 electron. A positive imbalance makes Vzz more positive, but uneven p orbitals, which aren't counted, often outweigh it.", "The remaining notes are on the crystal's structure and ground state.", "The magnetic order is undecided, since the lowest states are too close to rank with confidence.", "The gap depends on the order: in r²SCAN and on the same k-points, another state, with a net moment of 2.0 μB per formula unit, has a gap that is 0.07 eV narrower.", "Without a U, the gap in r²SCAN of a compound with moments on an open d shell can be several times too narrow.", "The ground state leaves out spin–orbit coupling, which is strong on Ru, and can change or remove the moments, and with them the order and any gap."]}, "run_times": {"this_property": ["r²SCAN single point with electric field gradients (20 atoms, 200 k-points, spin-polarised): 15 s on 16 vCPUs (AMD EPYC).", "r²SCAN single point (20 atoms, 200 k-points, spin-polarised): 17 s on 16 vCPUs (AMD EPYC).", "Together these used 8.5 vCPU-minutes."]}}